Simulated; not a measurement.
{"title": "Si₂H₆(g) → SiH₃* + SiH₃*, at the two atoms of one dimer (bare Ge and bare P) on otherwise H-covered Ge(001)-2×1", "sort": "dissociative adsorption", "process": "epitaxy on Ge from the vapour, or its doping, pretreatment or contamination", "equation": "Si₂H₆(g) → SiH₃* + SiH₃*", "surface": "H-covered Ge(001)-2×1: rows of dimers, eight to a cell. Each dangling bond bears H, except at the reacting site. The site is the two atoms of one dimer (Ge and P), which are bare. What it costs to uncover a site isn't counted. In the equation, * marks a group on the surface.", "molecules": ["disilane"], "series": [{"series": "dissociative adsorption, as the site's atoms change (reaction: Si₂H₆(g) → SiH₃* + SiH₃*; crystal: Ge; face: (001)-2×1; cover of the other sites: H; site: the two atoms of one dimer)", "what_changes": "the site's atoms", "here": "at the two atoms of one dimer (bare Ge and bare P)"}, {"series": "dissociative adsorption, as the reaction changes (crystal: Ge; face: (001)-2×1; cover of the other sites: H; at the two atoms of one dimer (bare Ge and bare P))", "what_changes": "the reaction", "here": "Si₂H₆(g) → SiH₃* + SiH₃*"}], "method": {"slab": "The slab has 7 atomic layers, and was built at the bulk's r²SCAN+rVV10 lattice constants. Its lowest two layers are held, as is the underside's ending of H. The top's reconstruction and cover were chosen, and weren't tested against others. For this record DFT relaxed all but the 64 held atoms of the slab's 158 (Ge₁₁₁PH₄₆), in a periodic cell of 16.00 by 16.00 Å at 90° (2.56 nm²) that is 27.5 Å high.", "dft": "Plane-wave PAW DFT in our DFT code, with a cutoff of 510 eV (around which the plane waves fade out), the single k-point (0.25, 0.25), Gaussian smearing of 0.02 eV and a dipole correction. Each gas is one molecule in a box, at the same cutoff. Structures were converged on r²SCAN+rVV10's own forces, to 0.03 eV/Å unless a doubt says otherwise, by our optimiser, in which a learned potential only chooses the next point. Each energy is then a single point with a search for lower electronic states, magnetic ones included. The values in HSE06-D3(BJ), rev-vdW-DF2 and RPBE are such single points on r²SCAN+rVV10's structures, and not those methods' own minima or saddles. RPBE has no dispersion term, so can put a state that dispersion binds, as it does a large adsorbed molecule, far too high.", "search": "Paths were searched with the potential PET-MAD (PET-MAD-S 1.6, learned from r²SCAN without spin), with D3(BJ) added. From 2 choices of reacting atoms it relaxed 304 poses with the bonds half made, tried to climb from 43 of them to saddles, and drove the bonds from 30 other starts, and found 31 paths, repeats included. The choices were of these sorts: SiH₃ goes to the Ge atom and SiH₃ to the P atom; SiH₃ goes to the P atom and SiH₃ to the Ge atom. 3 of the lowest paths were then tried in DFT. The record gives one that runs downhill from the gas if there is one, and otherwise the lowest, preferring those without side reactions. Each saddle has a negative curvature in DFT, and was followed down on both sides. A lower path, or another reaction altogether, may exist. Any barrier between the gas and the path's start wasn't searched for in DFT.", "clusters": "A value “on a cluster” is the slab's in HSE06-D3(BJ), plus the named method's less HSE06-D3(BJ)'s on H18Ge8PSi2, which is cut from each structure around the reacting atoms, with H on its 12 cut bonds. A gas is its own cluster. Those runs are our DFT code's, all-electron and scalar-relativistic, with the functionals in x2c-TZVPPall with added diffuse functions, and with no counterpoise correction. Whatever the cluster leaves out, such as most of a molecule's binding by dispersion, stays the hybrid's. As a test of the cut, the change from r²SCAN+rVV10 to HSE06-D3(BJ) in the barrier differs by 0.01 eV between cluster and slab, or 1% of that value.", "zero_point_terms": "They are harmonic, from the vibrations of 14 atoms at and around the reacting bonds, with all the others held. Each is for r²SCAN+rVV10's own states, and needn't suit a method whose value is between others.", "warnings": "The optimiser's points go through the program's interface for dynamics, which can warn of a trajectory's energy whenever the search jumps to an unrelated structure. A real change of electronic state at a given structure shows against its single point, and is then listed as a doubt."}, "known_errors": ["This sort of step missed our check against measurements. Against 3 measured activation energies of hydrides' and HCl's sticking on Si(001) and Ge(001), with zero-point terms added and the lowest of our mechanisms for each, r²SCAN+rVV10 was off by 0.33 eV on average (98% of their mean size), and too low in each. On the same structures the error was 0.26 eV (77%) in HSE06-D3(BJ), 0.21 eV (62%) in rev-vdW-DF2, 0.19 eV (57%) in RPBE. An apparent activation energy of sticking is only a rough measure of the saddle's energy from the gas.", "In 94 random steps of this kind, a second search with two to four times the tries found a path more than 0.1 eV lower, or one with no barrier, in 6, where barriers averaged 1.0 eV. Six slower ones hadn't ended, and neither search can find a mechanism that wasn't among its routes.", "On our structures, mostly of non-metals, VASP's single points repeated 133 of r²SCAN+rVV10's barriers to 0.008 eV on average (1% of their mean size), and 159 reaction energies to 0.012 eV (1%). A finer k-mesh moved such values by under 0.01 eV on average (under 1%), and by 0.17 eV at most.", "Energies are electronic ones, extrapolated to no smearing, with no zero-point, thermal or entropy terms and no spin–orbit coupling. They hold for this slab and coverage, and the slab's size wasn't varied for this case."], "reacting_bonds": {"site_and_mechanism": "SiH₃ goes to the P atom and SiH₃ to the Ge atom", "bonds_to_form": ["Si159–P12", "Si160–Ge11"], "bonds_to_break": ["Si159–Si160"]}, "outcome": "One saddle was found on the path.", "values": [{"quantity": "barrier", "definition": "The energy of the saddle less that of the path's start.", "eV": {"r²SCAN+rVV10": 0.65, "HSE06-D3(BJ)": 0.68, "rev-vdW-DF2": 0.7, "RPBE": 0.67, "ωB97M-V on a cluster": 0.83}, "agreement": "The slab's 3 methods with dispersion span 0.05 eV, or 8% of r²SCAN+rVV10's value.", "zero_point_term_to_add_eV": {"r²SCAN+rVV10": -0.05}}, {"quantity": "saddle's energy from the gas", "definition": "The energy of the saddle less that of the reactants apart. It's negative where the saddle lies below the gas's level.", "eV": {"r²SCAN+rVV10": 0.29, "HSE06-D3(BJ)": 0.14, "rev-vdW-DF2": 0.36, "RPBE": 0.95, "ωB97M-V on a cluster": 0.36}, "agreement": "The slab's 3 methods with dispersion agree on the sign, and span 0.22 eV, or 76% of r²SCAN+rVV10's value. RPBE, without dispersion, has the same sign as r²SCAN+rVV10.", "zero_point_term_to_add_eV": {"r²SCAN+rVV10": -0.03}}, {"quantity": "reverse barrier", "definition": "The energy of the saddle less that of the path's end.", "eV": {"r²SCAN+rVV10": 1.04, "HSE06-D3(BJ)": 1.07, "rev-vdW-DF2": 1.11, "RPBE": 0.99, "ωB97M-V on a cluster": null}, "agreement": "The slab's 3 methods with dispersion span 0.07 eV, or 7% of r²SCAN+rVV10's value.", "zero_point_term_to_add_eV": {"r²SCAN+rVV10": -0.07}}, {"quantity": "largest rise", "definition": "Each method's own largest rise from one state to a later one, between the reactants and the products, among the states that it calculated. In r²SCAN+rVV10 it's from the path's start to the saddle.", "eV": {"r²SCAN+rVV10": 0.65, "HSE06-D3(BJ)": 0.68, "rev-vdW-DF2": 0.7, "RPBE": 0.95, "ωB97M-V on a cluster": 0.83}, "agreement": "The slab's 3 methods with dispersion span 0.05 eV, or 8% of r²SCAN+rVV10's value.", "zero_point_term_to_add_eV": {"r²SCAN+rVV10": -0.05}}, {"quantity": "adsorption energy", "definition": "The energy of the path's start less that of the reactants apart. It's negative where the gas binds, before it reacts. Only places near the reacting sites were searched.", "eV": {"r²SCAN+rVV10": -0.36, "HSE06-D3(BJ)": -0.54, "rev-vdW-DF2": -0.33, "RPBE": 0.28, "ωB97M-V on a cluster": -0.47}, "agreement": "The slab's 3 methods with dispersion agree on the sign, and span 0.21 eV, or 58% of r²SCAN+rVV10's value. RPBE, without dispersion, has the opposite sign to r²SCAN+rVV10.", "zero_point_term_to_add_eV": {"r²SCAN+rVV10": 0.03}}, {"quantity": "reaction energy", "definition": "The energy of the path's end less that of the reactants apart. It's negative where the step releases energy. The product is the minimum in which this path ends, and may not be the lowest.", "eV": {"r²SCAN+rVV10": -0.76, "HSE06-D3(BJ)": -0.93, "rev-vdW-DF2": -0.75, "RPBE": -0.03, "ωB97M-V on a cluster": null}, "agreement": "The slab's 3 methods with dispersion agree on the sign, and span 0.18 eV, or 24% of r²SCAN+rVV10's value.", "zero_point_term_to_add_eV": {"r²SCAN+rVV10": 0.04}}], "rate_constants": {"about": "log₁₀ of rates in s⁻¹ over one saddle at one site, by harmonic transition-state theory. Each takes its method's energies, and r²SCAN+rVV10's quantum vibrations of the atoms that the zero-point terms cover, with those under 50 cm⁻¹ raised to that. The spread is that of the methods with dispersion. It isn't the whole error, since tunnelling, other paths, anharmonic motion and the other atoms' entropy are left out. None is given where a barrier is too low for the theory, or from a molecule that the method binds by under 3kT. They haven't been checked against measurements, and aren't rates of growth or etching.", "tables": [{"of": "From the gas over the saddle. It's for a free site and an ideal gas at 1 Torr, and holds while adsorbed molecules mostly desorb again. None is given where they would mostly fill the site.", "rates": [{"celsius": 300, "log10_per_second": {"r²SCAN+rVV10": -0.4, "HSE06-D3(BJ)": 0.8, "rev-vdW-DF2": -1.1, "RPBE": -6.3, "ωB97M-V on a cluster": -1.1}, "spread_in_decades": 1.9}, {"celsius": 400, "log10_per_second": {"r²SCAN+rVV10": 0.1, "HSE06-D3(BJ)": 1.1, "rev-vdW-DF2": -0.5, "RPBE": -4.9, "ωB97M-V on a cluster": -0.5}, "spread_in_decades": 1.6}, {"celsius": 500, "log10_per_second": {"r²SCAN+rVV10": 0.4, "HSE06-D3(BJ)": 1.3, "rev-vdW-DF2": -0.1, "RPBE": -3.9, "ωB97M-V on a cluster": -0.1}, "spread_in_decades": 1.4}]}, {"of": "From the path's start over the saddle. The molecule can desorb instead, so this doesn't rank gases by how readily they react.", "rates": [{"celsius": 300, "log10_per_second": {"r²SCAN+rVV10": 7.2, "HSE06-D3(BJ)": 6.8, "rev-vdW-DF2": 6.7, "RPBE": null, "ωB97M-V on a cluster": 5.6}, "spread_in_decades": 1.6}, {"celsius": 400, "log10_per_second": {"r²SCAN+rVV10": 8.0, "HSE06-D3(BJ)": 7.7, "rev-vdW-DF2": 7.6, "RPBE": null, "ωB97M-V on a cluster": 6.6}, "spread_in_decades": 1.4}, {"celsius": 500, "log10_per_second": {"r²SCAN+rVV10": 8.6, "HSE06-D3(BJ)": 8.3, "rev-vdW-DF2": 8.2, "RPBE": null, "ωB97M-V on a cluster": 7.4}, "spread_in_decades": 1.2}]}, {"of": "Backwards from the path's end over the saddle.", "rates": [{"celsius": 300, "log10_per_second": {"r²SCAN+rVV10": 3.8, "HSE06-D3(BJ)": 3.6, "rev-vdW-DF2": 3.3, "RPBE": 4.3}, "spread_in_decades": 0.5}, {"celsius": 400, "log10_per_second": {"r²SCAN+rVV10": 5.2, "HSE06-D3(BJ)": 4.9, "rev-vdW-DF2": 4.7, "RPBE": 5.6}, "spread_in_decades": 0.5}, {"celsius": 500, "log10_per_second": {"r²SCAN+rVV10": 6.1, "HSE06-D3(BJ)": 5.9, "rev-vdW-DF2": 5.7, "RPBE": 6.5}, "spread_in_decades": 0.4}]}]}, "notes": ["A separate search over sites and conformers found no product of this equation alone that lies more than 0.05 eV below this path's.", "ωB97M-V on a cluster gave no energy for the path's end. A closed shell or a doublet on the cluster can't stand for the slab's spin."], "states": {"about": "All of these are r²SCAN+rVV10's, unless a key names another method. An atom's number is its place in the cell, and a bonded neighbour is any atom within about 1.3 times the sum of the covalent radii, which at a saddle can be a mere contact. Energies count from the surface before the step, with any arriving gas far away. An imaginary wavenumber is from DFT's curvature along a direction that the optimiser's model gave, so its size is a lower limit. Stiff vibrations are the harmonic ones above 1300 cm⁻¹, of the atoms around the reacting bonds alone. Bader's charges are left out where their basins were doubtful, and on a slab with covalent bonds between like atoms, where their signs can mislead. Löwdin's are on another scale, and are too positive by the electrons that their orbitals miss, as their mean shows. Atoms' moments are Hirshfeld's. A slab's gap and edges are those of the whole thin slab at its k-points, surface states and underside included, so they aren't the material's own. Those points omit Γ, so they can overstate even the slab's gap, and serve only to compare states. Where a molecule has no bound empty level, its LUMO is a state of its box. The dipole is the whole cell's, and is positive where its positive end is on top.", "in_order": [{"state": "the surface before the step", "is": "a minimum", "bonded_neighbours_Å": {"Ge11": "P12 2.42, Ge23 2.48, Ge27 2.48", "P12": "Ge28 2.38, Ge24 2.38, Ge11 2.42"}, "loewdin_charges_e": {"Ge11": 0.08, "P12": -0.12, "mean of all atoms": 0.03}, "moments_muB": {"cell": 1.0, "Ge11": 0.52}, "gap_eV": {"r²SCAN+rVV10": 0.9, "HSE06-D3(BJ)": 1.23}, "band_edges_from_the_vacuum_eV": {"r²SCAN+rVV10": {"highest_filled": -4.96, "lowest_empty": -4.05}, "HSE06-D3(BJ)": {"highest_filled": -5.1, "lowest_empty": -3.88}}, "dipole_e_Å": 0.09}, {"state": "the arriving gas", "is": "a molecule of Si₂H₆", "lengths_Å": {"Si159–Si160": 2.34}, "stiff_vibrations_per_cm": [2209, 2214, 2215, 2216, 2224, 2225], "bonded_neighbours_Å": {"Si159": "H164 1.48, H165 1.48, H166 1.48, Si160 2.34", "Si160": "H163 1.48, H162 1.48, H161 1.48, Si159 2.34"}, "loewdin_charges_e": {"Si159": 0.4, "Si160": 0.4, "mean of all atoms": 0.05}, "homo_lumo_gap_eV": {"r²SCAN+rVV10": 7.19, "HSE06-D3(BJ)": 7.45}}, {"state": "the path's start", "is": "a minimum", "energy_eV": -0.36, "lengths_Å": {"Si159–P12": 4.25, "Si160–Ge11": 3.48, "Si159–Si160": 2.35}, "stiff_vibrations_per_cm": [2179, 2186, 2188, 2191, 2202, 2215], "bonded_neighbours_Å": {"Ge11": "P12 2.42, Ge27 2.47, Ge23 2.47", "P12": "Ge28 2.38, Ge24 2.38, Ge11 2.42", "Si159": "H164 1.49, H166 1.49, H165 1.49, Si160 2.35", "Si160": "H162 1.49, H163 1.49, H161 1.49, Si159 2.35"}, "loewdin_charges_e": {"Ge11": 0.08, "P12": -0.12, "Si159": 0.38, "Si160": 0.36, "mean of all atoms": 0.03}, "moments_muB": {"cell": 1.0, "Ge11": 0.44}, "gap_eV": {"r²SCAN+rVV10": 0.83, "HSE06-D3(BJ)": 1.15}, "dipole_e_Å": 0.09}, {"state": "the saddle", "is": "a saddle", "energy_eV": 0.29, "lengths_Å": {"Si159–P12": 3.46, "Si160–Ge11": 2.42, "Si159–Si160": 2.72}, "angles_deg": {"Si160–Si159–P12": 83, "Si159–Si160–Ge11": 86}, "imaginary_wavenumber_per_cm": 85, "stiff_vibrations_per_cm": [1980, 2151, 2170, 2191, 2221, 2242], "bonded_neighbours_Å": {"Ge11": "P12 2.42, Si160 2.42, Ge27 2.47, Ge23 2.48", "P12": "Ge28 2.38, Ge24 2.38, Ge11 2.42", "Si159": "H164 1.48, H166 1.48, H165 1.49, Si160 2.72", "Si160": "H163 1.49, H161 1.49, H162 1.52, Ge11 2.42, Si159 2.72"}, "loewdin_charges_e": {"Ge11": 0.06, "P12": -0.13, "Si159": 0.44, "Si160": 0.34, "mean of all atoms": 0.03}, "moments_muB": {"cell": 1.0, "Si159": 0.46, "Si160": 0.11}, "gap_eV": {"r²SCAN+rVV10": 1.22, "HSE06-D3(BJ)": 1.55}, "dipole_e_Å": 0.1}, {"state": "the path's end", "is": "a minimum", "energy_eV": -0.76, "lengths_Å": {"Si159–P12": 2.24, "Si160–Ge11": 2.38, "Si159–Si160": 3.9}, "stiff_vibrations_per_cm": [2203, 2213, 2215, 2222, 2228, 2230], "bonded_neighbours_Å": {"Ge11": "Si160 2.38, P12 2.39, Ge23 2.44, Ge27 2.48", "P12": "Si159 2.24, Ge24 2.39, Ge11 2.39, Ge28 2.51", "Si159": "H164 1.48, H165 1.48, H166 1.48, P12 2.24", "Si160": "H163 1.48, H162 1.49, H161 1.49, Ge11 2.38"}, "loewdin_charges_e": {"Ge11": 0.03, "P12": -0.01, "Si159": 0.52, "Si160": 0.42, "mean of all atoms": 0.03}, "moments_muB": {"cell": 1.0, "Ge28": 0.17, "P12": 0.12}, "gap_eV": {"r²SCAN+rVV10": 0.25, "HSE06-D3(BJ)": 0.44}, "dipole_e_Å": 0.39}]}, "structures": {"about": "Positions in Å of the reacting groups and the atoms that hold them, with the vacuum along +z. The slab is periodic in its plane, so two bonded atoms may be printed a cell apart. The minima and saddles are r²SCAN+rVV10's.", "the path's start": "Ge11 8.95 8.01 15.27; P12 11.36 8.00 15.40; Ge23 8.13 6.00 14.07; Ge24 11.85 6.10 14.05; Ge27 8.13 10.00 14.06; Ge28 11.85 9.90 14.05; Si159 8.71 7.06 18.58; Si160 6.55 7.35 17.70; H161 5.54 7.28 18.80; H162 6.40 8.67 17.03; H163 6.22 6.28 16.71; H164 9.39 8.37 18.71; H165 8.60 6.46 19.94; H166 9.55 6.16 17.75", "the saddle": "Ge11 8.94 8.01 15.28; P12 11.35 8.00 15.40; Ge23 8.15 6.01 14.06; Ge24 11.84 6.10 14.05; Ge27 8.15 10.00 14.04; Ge28 11.84 9.90 14.04; Si159 10.08 7.33 18.55; Si160 7.72 8.00 17.37; H161 7.83 9.11 18.37; H162 6.45 8.37 16.62; H163 7.34 6.70 18.00; H164 11.02 8.47 18.64; H165 9.50 7.02 19.88; H166 10.72 6.12 17.97", "the path's end": "Ge11 8.65 7.91 15.34; P12 11.04 7.88 15.26; Ge23 8.06 5.94 14.04; Ge24 11.79 5.97 14.04; Ge27 8.14 9.98 14.08; Ge28 11.96 9.95 14.18; Si159 11.84 7.67 17.35; Si160 7.96 8.00 17.61; H161 8.82 8.95 18.37; H162 6.56 8.47 17.65; H163 8.05 6.66 18.25; H164 11.78 8.99 18.02; H165 11.04 6.68 18.11; H166 13.25 7.21 17.24"}, "run_times": ["relaxations with the learned potential PET-MAD and D3(BJ) (158 atoms): 52 s on 8 vCPUs (AMD EPYC).", "search for the step's paths with the learned potential PET-MAD and D3(BJ), 2 runs (166 atoms): 2,188 to 9,334 s each on 16 vCPUs (AMD EPYC, Intel Xeon).", "r²SCAN+rVV10 relaxation in our DFT code, with the learned potential PET-MAD choosing the steps, 9 runs (158 to 166 atoms): 773 to 1,784 s each on 16 vCPUs (AMD EPYC, Intel Xeon).", "r²SCAN+rVV10 single point in our DFT code, with a search for lower electronic states, 12 runs (158 to 166 atoms): 451 to 1,646 s each on 16 vCPUs (AMD EPYC 9755, Intel Xeon).", "r²SCAN+rVV10 relaxation of a molecule in our DFT code, with the learned potential PET-MAD choosing the steps (8 atoms): 16 s on 8 vCPUs (AMD EPYC).", "r²SCAN+rVV10 single point of a molecule in our DFT code, with a search for lower electronic states (8 atoms): 25 s on 8 vCPUs (AMD EPYC).", "r²SCAN+rVV10 search for saddles and their ends in our DFT code, with the learned potential PET-MAD choosing the steps, 4 runs (166 atoms): 7,898 to 55,601 s each on 16 vCPUs (Intel Xeon).", "search for the lowest product with the learned potential PET-MAD and D3(BJ) (166 atoms): 404 s on 16 vCPUs (AMD EPYC).", "rev-vdW-DF2 single point of a molecule in our DFT code, with a search for lower electronic states (8 atoms): 11 s on 8 vCPUs (AMD EPYC).", "RPBE single point of a molecule in our DFT code, with a search for lower electronic states (8 atoms): 6 s on 8 vCPUs (AMD EPYC).", "HSE06-D3(BJ) single point of a molecule in our DFT code, with a search for lower electronic states (8 atoms): 13 s on 8 vCPUs (AMD EPYC).", "rev-vdW-DF2 single point in our DFT code, with a search for lower electronic states, 3 runs (158 to 166 atoms): 250 to 746 s each on 16 vCPUs (AMD EPYC, Intel Xeon).", "RPBE single point in our DFT code, with a search for lower electronic states, 3 runs (158 to 166 atoms): 395 to 717 s each on 16 vCPUs (Intel Xeon).", "HSE06-D3(BJ) single point in our DFT code, with a search for lower electronic states, 3 runs (158 to 166 atoms): 42 to 49 s each on one H100.", "r²SCAN+rVV10 force constants by finite differences in our DFT code, 6 runs (158 to 166 atoms): 2,924 to 8,222 s each on 16 vCPUs (AMD EPYC, Intel Xeon).", "r²SCAN+rVV10 force constants by finite differences in our DFT code (8 atoms): 80 s on 8 vCPUs (AMD EPYC).", "rev-vdW-DF2 single points on 3 structures in our DFT code, with a search for lower electronic states (166 atoms): 1,822 s on 16 vCPUs (Intel Xeon).", "RPBE single points on 3 structures in our DFT code, with a search for lower electronic states (166 atoms): 1,700 s on 16 vCPUs (Intel Xeon).", "HSE06-D3(BJ) single points on 3 structures in our DFT code, with a search for lower electronic states (166 atoms): 122 s on one H100.", "single points of a molecule or a capped cluster in HSE06-D3(BJ), ωB97M-V, r²SCAN+rVV10, in a triple-zeta basis, in our DFT code, 2 runs (8 to 21 atoms): 5 to 74 s each on 8 vCPUs (AMD EPYC).", "single points of a molecule or a capped cluster in HSE06-D3(BJ), ωB97M-V, r²SCAN+rVV10, in a triple-zeta basis, in our DFT code, 2 runs (29 atoms): 87 to 198 s each on 16 vCPUs (Intel Xeon)."]}